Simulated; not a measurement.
{"formula": "YRh5", "space_group": "P6/mmm", "property": "plasma frequency and Fermi velocity", "method": {"name": "r²SCAN", "program": "The DFT code and BoltzTraP2 26.3.1", "known_error": "In our tests on 28 metals, its plasma frequencies missed the measured ones by 13% in the median and were mostly too high, most of all in the magnets Fe and FeSn, at 1.7 and 2.6 times the measured."}, "notes": ["BoltzTraP2 interpolated the bands from 1040 irreducible k-points. The sums over the Fermi surface are at 300 K, without spin–orbit coupling. The plasma frequency is Drude's, unscreened. All electrons are taken to have one mean free path λ, which isn't calculated. Correlations that make electrons heavier are left out."], "structure": {"cell": {"a": 5.182, "c": 4.29}, "sites": [["Y", "1a", 0, 0, 0], ["Rh", "2c", "1/3", "2/3", 0], ["Rh", "3g", 0.5, 0, 0.5]], "relaxed_in": "r²SCAN", "starting_structure": "a measured one from the Crystallography Open Database"}, "values": {"plasma_frequency_eV": 5.26, "rms_fermi_velocity_1e5_m_per_s": 3.86, "resistivity_times_mean_free_path_1e-16_ohm_m2": 7.51, "lowest_plasma_frequency_eV": 4.93, "highest_plasma_frequency_eV": 5.88, "resistivity_times_mean_free_path_along_best_axis_1e-16_ohm_m2": 5.92, "resistivity_times_mean_free_path_along_worst_axis_1e-16_ohm_m2": 8.67}, "ground_state": {"method": "r²SCAN", "program": "dft", "energy_above_hull_meV_per_atom": 79, "magnetic_order": "none"}, "notes_on_the_results": {"notes": ["The plasma frequency is 4.93 eV in the ab plane and 5.88 along c, with a root mean square of 5.26.", "The resistivity times λ is 8.67 × 10⁻¹⁶ Ω m² in the ab plane and 5.92 along c, with a harmonic mean of 7.51."]}, "run_times": {"this_property": ["r²SCAN single point with band energies, 5 runs (6 atoms, 576 k-points): from 8 s (bands at 72 k-points) to 23 s (bands at 320 k-points) on 4 vCPUs, summing to 74 s.", "r²SCAN single point with band energies, 2 runs (6 atoms, 576 k-points): 7 s (bands at 407 k-points) and 12 s (bands at 1,040 k-points) on 16 vCPUs (AMD EPYC).", "BoltzTraP2, band interpolation and Boltzmann transport, 4 runs (6 atoms, 8 bands): from 6 s (72 irreducible k-points) to 16 s (1,040 irreducible k-points) on 4 vCPUs (AMD EPYC), summing to 37 s.", "Together these used 12 vCPU-minutes."]}}